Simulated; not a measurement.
{"formula": "BaCaVF6", "space_group": "P-31c", "property": "Bader charges", "method": {"name": "r²SCAN+U (U = 1 eV on V), with Bader's analysis of the density", "program": "our DFT code", "known_error": "In our tests on over 100 crystals, our DFT code's and VASP's mean charges of an element differed by 0.01 e in the median, and by about 0.3 e at most, in perchlorates, where our DFT code's match a calculation with all the electrons."}, "notes": ["A Bader charge is not an oxidation state: in a salt it's usually smaller, and in an alloy it also counts how the atoms share the space.", "Our own script averages the atoms' charges, and gives any maximum of the density on a bond between two like atoms of a non-metal or metalloid to those atoms.", "The remaining notes are on the crystal's structure and ground state.", "In our tests on five chlorides and bromides, the gap in r²SCAN with a U was up to 1.5 eV too narrow. We have tested no fluoride, whose gap may be several eV too narrow.", "r²SCAN+U can choose the wrong magnetic order, or give one to a crystal that really has none."], "caution": "The crystal's structure or ground state is in some doubt; see the notes after the results.", "structure": {"cell": {"a": 5.714, "c": 11.057}, "sites": [["Ba", "2b", 0, 0, 0], ["Ca", "2c", "1/3", "2/3", 0.25], ["V", "2d", "2/3", "1/3", 0.25], ["F", "12i", 0.0205, 0.3722, 0.6445]], "relaxed_in": "r²SCAN+U (U = 1 eV on V)", "starting_structure": "a calculated one from the Alexandria database"}, "values": {"mean_charges_e": {"Ba": 1.76, "Ca": 1.67, "V": 1.61, "F": -0.84}, "mean_basin_volumes_Å3": {"Ba": 26.6, "Ca": 11.7, "V": 10.5, "F": 17.4}}, "ground_state": {"method": "r²SCAN+U", "program": "our DFT code", "energy_above_hull_meV_per_atom": 70, "magnetic_order": "ferromagnetic", "kind_of_order_is_decided_in_this_method": false}, "notes_on_the_results": {"notes": ["The remaining notes are on the crystal's structure and ground state.", "The magnetic order is undecided, since the lowest states are too close to rank with confidence.", "The gap depends on the order: in r²SCAN+U and on the same k-points, another state, with opposed spins and no net moment, has a gap that is 0.10 eV wider."]}, "run_times": {"this_property": ["Our DFT code, r²SCAN+U single point with Bader charges (18 atoms, 150 k-points, spin-polarised): 25 s on 16 vCPUs (AMD EPYC)."]}}